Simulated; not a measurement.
{"formula": "Rb3MgNi2F9", "space_group": "P-3m1", "property": "relaxed structure and formation energy", "method": {"name": "r²SCAN+U (U = 2.4 eV on Ni)", "program": "dft", "known_error": "On oxides and halides with a U in our tests, it missed measured formation enthalpies by 0.03 eV per atom and volumes by 1% on average. Its competing phases and elements may have used any of our builds. Put on one zero, their energies agreed within 0.13 meV per atom in nine of ten, but about one magnetic run in fifty ended in another state."}, "notes": ["A learned potential took the relaxation's first steps, and DFT finished it. No distortion of lower symmetry was looked for, except any that an order of spins or orbitals brings, so the crystal may be unstable against one.", "The hull is built from a list of measured and predicted phases of these elements, in the same method. Most of those were relaxed by a learned potential and then loosely by DFT, which in a few left the potential's cell as it was.", "The energies of the metals with a U, and of O₂, F₂ and Cl₂, each have a shift that is fitted to measured formation enthalpies.", "In our tests on fluorides of Cr and Co, the method favoured the metal's higher valence by about 0.2 eV per metal atom, which bears on the energy above the hull.", "A label such as Rb1 counts that element's sites, in the structure's order.", "The formation energy is relative to bcc Rb, hcp Mg, Ni's fitted energy and F₂'s fitted energy.", "Our list of phases has no other structure of this formula, so none was compared.", "In our tests on five chlorides and bromides, the gap in r²SCAN with a U was up to 1.5 eV too narrow. We have tested no fluoride, whose gap may be several eV too narrow.", "r²SCAN+U can choose the wrong magnetic order, or give one to a crystal that really has none."], "structure": {"cell": {"a": 5.756, "c": 7.051}, "sites": [["Rb", "1a", 0, 0, 0], ["Rb", "2d", "1/3", "2/3", 0.3307], ["Mg", "1b", 0, 0, 0.5], ["Ni", "2d", "1/3", "2/3", 0.8305], ["F", "3e", 0.5, 0, 0], ["F", "6i", 0.1658, 0.8342, 0.665]], "relaxed_in": "r²SCAN+U (U = 2.4 eV on Ni)", "before_relaxation": {"source": "a calculated one from the Alexandria database", "space_group": "P-3m1", "cell": {"a": 5.835, "c": 7.148}, "sites": [["Rb", "1a", 0, 0, 0], ["Rb", "2d", "1/3", "2/3", 0.3309], ["Mg", "1b", 0, 0, 0.5], ["Ni", "2d", "1/3", "2/3", 0.831], ["F", "3e", 0.5, 0, 0], ["F", "6i", 0.166, 0.834, 0.6653]]}}, "values": {"formation_energy_eV_per_atom": -2.949, "energy_above_hull_meV_per_atom": 1, "band_gap_eV": 5.28, "gap_is_direct": true, "least_direct_gap_eV": 5.28, "density_g_per_cm3": 4.67, "volume_Å3_per_atom": 13.49, "magnetic_order": "antiferromagnetic", "kind_of_order_is_decided_in_this_method": true, "net_moment_μB_per_formula_unit": 0.0, "dimensions_of_bonding": 3, "is_polar": false, "nearest_neighbours_Å": {"Mg–F": 2.02, "Ni–F": 2.04, "Rb–F": 2.86}, "neighbours": {"Rb1": "12 F at 2.88 Å [RbF₁₂ cuboctahedron]", "Rb2": "12 F (3 at 2.86, 6 at 2.88 and 3 at 2.89 Å) [RbF₁₂ cuboctahedron]", "Mg": "6 F at 2.02 Å [MgF₆ octahedron]", "Ni": "6 F (3 at 2.04 and 3 at 2.05 Å) [NiF₆ octahedron]", "F1": "2 Ni at 2.05 Å (180° apart) and 4 Rb (2 at 2.86 and 2 at 2.88 Å)", "F2": "1 Mg at 2.02 Å, 1 Ni at 2.04 Å and 4 Rb (3 at 2.88 and 1 at 2.89 Å)"}, "shortest_distances_of_other_pairs_Å": {"Rb–Ni": 3.51, "Rb–Mg": 3.53}, "lowest_mixture_of_other_formulas": [{"formula": "RbNiF3", "space_group": "Pm-3m", "share_of_atoms": 0.667, "formation_energy_eV_per_atom": -2.649, "structure_is_by_analogy": true}, {"formula": "RbMgF3", "space_group": "Pm-3m", "share_of_atoms": 0.333, "formation_energy_eV_per_atom": -3.554, "structure_is_from": "the Materials Project"}], "energy_above_that_mixture_meV_per_atom": 1}, "notes_on_the_results": {"notes": ["Through its 6 F, Mg shares corners with 6 Ni. Through its 6 F, Ni shares corners with 3 Mg and 3 Ni (Ni–F–Ni 180°). That count leaves out Rb.", "The RbNiF₃ in the mixture lies 2 meV per atom below a measured form, which is in space group P6_3/mmc (COD 1526766).", "Occupations of the d shells' natural orbitals, out of 1 for each spin, with U = 2.4 eV on Ni: Ni, majority 1.00 × 5 and minority 1.00 × 3, 0.10 × 2.", "The band gap is direct, at L."]}, "run_times": {"relaxation_and_ground_state": ["The learned potential PET-OMat, first guess at the structure, which DFT may not use (15 atoms): 10 s on 4 vCPUs (AMD EPYC).", "r²SCAN+U single point, 6 runs: from 8 s (15 atoms, 4×4×4 k-mesh, light settings) to 23 s (30 atoms, 32 k-points, spin-polarised, light settings) on 4 vCPUs (Intel Xeon), summing to 95 s.", "r²SCAN+U single point, 6 runs (spin-polarised): from 10 s (15 atoms, 243 k-points) to 16 s (30 atoms, 32 k-points, light settings) on 16 vCPUs (Intel Xeon), summing to 79 s.", "r²SCAN+U relaxation (15 atoms, 4×4×4 k-mesh, spin-polarised, 5 steps): 10 s on 16 vCPUs (Intel Xeon).", "r²SCAN+U single point with band energies, 2 runs (15 atoms, 243 k-points, spin-polarised): 9 s (bands at 15 k-points) and 27 s (bands at 39 k-points) on 16 vCPUs.", "Together these used 40 vCPU-minutes."]}}